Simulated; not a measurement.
{"formula": "InAlSnF6", "space_group": "Cm", "property": "Bader charges", "method": {"name": "r²SCAN+rVV10, with Bader's analysis of the density", "program": "our DFT code", "known_error": "In our tests on over 100 crystals, our DFT code's and VASP's mean charges of an element differed by 0.01 e in the median, and by about 0.3 e at most, in perchlorates, where our DFT code's match a calculation with all the electrons."}, "notes": ["A Bader charge is not an oxidation state: in a salt it's usually smaller, and in an alloy it also counts how the atoms share the space.", "Our own script averages the atoms' charges, and gives any maximum of the density on a bond between two like atoms of a non-metal or metalloid to those atoms.", "The values leave out spin–orbit coupling.", "The remaining notes are on the crystal's structure and ground state.", "The gap of a halide in r²SCAN+rVV10 is typically 25 to 35% too narrow, by our tests."], "values": {"mean_charges_e": {"In": 0.96, "Al": 2.63, "Sn": 1.61, "F": -0.87}, "mean_basin_volumes_Å3": {"In": 26.0, "Al": 3.0, "Sn": 21.7, "F": 14.0}}, "structure": {"cell": {"a": 9.117, "b": 6.019, "c": 4.92, "beta": 90.42}, "sites": [["In", "2a", 0, 0, 0], ["Al", "2a", 0.3351, 0, 0.4335], ["Sn", "2a", 0.6603, 0, 0.5322], ["F", "2a", 0.2013, 0, 0.6907], ["F", "2a", 0.4958, 0, 0.2008], ["F", "4b", 0.2395, 0.2162, 0.2507], ["F", "4b", 0.4477, 0.2078, 0.6101]], "relaxed_in": "r²SCAN+rVV10", "starting_structure": "a calculated one from the Alexandria database"}, "ground_state": {"method": "r²SCAN+rVV10", "program": "our DFT code", "energy_above_hull_meV_per_atom": 93, "magnetic_order": "none"}, "notes_on_the_results": {"notes": ["The remaining notes are on the crystal's structure and ground state.", "The crystal's relaxation began in space group P1 with 9 atoms in the primitive cell, and ended within 0.03 Å of the higher symmetry of space group Cm."]}, "run_times": {"this_property": ["Our DFT code, r²SCAN+rVV10 single point with Bader charges (9 atoms, 288 k-points): 12 s on 16 vCPUs (AMD EPYC)."]}}